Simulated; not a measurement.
{"series": "on α-cristobalite SiO₂(101) with 4.9 single silanols per nm²: first a precursor of Al binds at O–H and loses Me as CH₄; and in this step H₂O replaces the grafted group's Me with OH, releasing CH₄, helped by one H₂O from the gas, which passes the proton on", "what_changes": "the rest of the precursor", "about": "These values are gathered from the members' own records, and the series may have further members that aren't given here. A pair of members is compared in the methods that have both. The methods disagree on it if two put it in opposite orders, each by more than any stated margin, and it's otherwise too close to tell if one is within that margin. Signs are counted likewise. A percentage is null where the mean size is within the margin. Agreement between methods doesn't show that they're right.", "quantities": [{"quantity": "the barrier from the lowest earlier minimum on the surface to the saddle, in eV", "methods_and_checks": ["Plane-wave PAW DFT on slabs in the DFT code, with no zero-point terms. A learned potential proposed the structures, r²SCAN+rVV10 converged them, and any other method is a single point on those. This sort of step missed our check against measurements. Against 4 measured apparent activation energies, of silanes with silica's OH and of water with Al–CH₃, with zero-point terms added, r²SCAN+rVV10 was off by 0.27 eV on average (31% of their mean size), and too low in 2. On the same structures the error was 0.26 eV (30%) in HSE06-D3(BJ), 0.28 eV (33%) in rev-vdW-DF2, 0.48 eV (56%) in RPBE. Of 5 differences over 0.3 eV between those cases, r²SCAN+rVV10 had the right sign in 3, and was off by 0.45 eV (55%) on average. One reference was measured in supercritical CO₂, and one is our slope through two measured rates. No barrier of a metal precursor, or on a nitride, was checked. As a rough test of energies, one molecule's ligand exchanges in r²SCAN+rVV10 released this share of a whole cycle's measured heat, which includes the film's condensation: 72% for Al₂O₃. RPBE has no dispersion term, so can put a state that dispersion binds, as it does a large adsorbed molecule, far too high. The methods' agreement is therefore also counted without it. A value “on a cluster” is a hybrid's on the slab, corrected to the named method on a cluster that is cut from it, and so isn't independent of that hybrid's."], "members": [{"member": "AlMe₂(OiPr) monomer", "r²SCAN+rVV10": 1.11, "CCSD(T) on a cluster": 1.36, "HSE06-D3(BJ)": 1.19, "rev-vdW-DF2": 1.11, "RPBE": 1.17, "ωB97M-V": 1.29}, {"member": "AlMe₂Cl monomer", "note": "Its own record lists a doubt. Its largest rise ends at a product far above its lowest.", "r²SCAN+rVV10": 0.99, "CCSD(T) on a cluster": 1.24, "HSE06-D3(BJ)": 1.08, "rev-vdW-DF2": 1.0, "RPBE": 1.11, "ωB97M-V": 1.19}, {"member": "AlMe₃ monomer", "note": "Its own record lists a doubt.", "r²SCAN+rVV10": 0.62, "CCSD(T) on a cluster": 0.77, "HSE06-D3(BJ)": 0.61, "rev-vdW-DF2": 0.56, "RPBE": 0.35, "ωB97M-V": 0.71}], "agreement": {"margin": 0.03, "all methods but CCSD(T) on a cluster and RPBE": {"on_each_member's_sign": {"agree": 3, "disagree": 0}, "on_each_pair's_order": {"agree": 3, "disagree": 0}}, "all methods": {"on_each_member's_sign": {"agree": 3, "disagree": 0}, "on_each_pair's_order": {"agree": 3, "disagree": 0}}, "HSE06-D3(BJ) against r²SCAN+rVV10": {"on_each_member's_sign": {"agree": 3, "disagree": 0}, "on_each_pair's_order": {"agree": 3, "disagree": 0}, "mean_difference": 0.0533, "mean_absolute_difference_as_percent_of_the_mean_size": 6.6, "mean_absolute_difference_in_changes_between_members_as_percent_of_their_mean_size": 20.4}, "rev-vdW-DF2 against r²SCAN+rVV10": {"on_each_member's_sign": {"agree": 3, "disagree": 0}, "on_each_pair's_order": {"agree": 3, "disagree": 0}, "mean_difference": -0.0167, "mean_absolute_difference_as_percent_of_the_mean_size": 2.6, "mean_absolute_difference_in_changes_between_members_as_percent_of_their_mean_size": 14.3}, "ωB97M-V against r²SCAN+rVV10": {"on_each_member's_sign": {"agree": 3, "disagree": 0}, "on_each_pair's_order": {"agree": 3, "disagree": 0}, "mean_difference": 0.157, "mean_absolute_difference_as_percent_of_the_mean_size": 17.3, "mean_absolute_difference_in_changes_between_members_as_percent_of_their_mean_size": 22.4}, "CCSD(T) on a cluster against r²SCAN+rVV10": {"on_each_member's_sign": {"agree": 3, "disagree": 0}, "on_each_pair's_order": {"agree": 3, "disagree": 0}, "mean_difference": 0.217, "mean_absolute_difference_as_percent_of_the_mean_size": 23.9, "mean_absolute_difference_in_changes_between_members_as_percent_of_their_mean_size": 20.4}, "RPBE against r²SCAN+rVV10": {"on_each_member's_sign": {"agree": 3, "disagree": 0}, "on_each_pair's_order": {"agree": 3, "disagree": 0}, "mean_difference": -0.03, "mean_absolute_difference_as_percent_of_the_mean_size": 16.5, "mean_absolute_difference_in_changes_between_members_as_percent_of_their_mean_size": 79.6}}}, {"quantity": "the largest rise on the whole way from the reactants to the products, any desorption included, in eV", "methods_and_checks": ["Plane-wave PAW DFT on slabs in the DFT code, with no zero-point terms. A learned potential proposed the structures, r²SCAN+rVV10 converged them, and any other method is a single point on those. This sort of step missed our check against measurements. Against 4 measured apparent activation energies, of silanes with silica's OH and of water with Al–CH₃, with zero-point terms added, r²SCAN+rVV10 was off by 0.27 eV on average (31% of their mean size), and too low in 2. On the same structures the error was 0.26 eV (30%) in HSE06-D3(BJ), 0.28 eV (33%) in rev-vdW-DF2, 0.48 eV (56%) in RPBE. Of 5 differences over 0.3 eV between those cases, r²SCAN+rVV10 had the right sign in 3, and was off by 0.45 eV (55%) on average. One reference was measured in supercritical CO₂, and one is our slope through two measured rates. No barrier of a metal precursor, or on a nitride, was checked. As a rough test of energies, one molecule's ligand exchanges in r²SCAN+rVV10 released this share of a whole cycle's measured heat, which includes the film's condensation: 72% for Al₂O₃. RPBE has no dispersion term, so can put a state that dispersion binds, as it does a large adsorbed molecule, far too high. The methods' agreement is therefore also counted without it. A value “on a cluster” is a hybrid's on the slab, corrected to the named method on a cluster that is cut from it, and so isn't independent of that hybrid's."], "members": [{"member": "AlMe₂(OiPr) monomer", "r²SCAN+rVV10": 1.11, "CCSD(T) on a cluster": 1.36, "HSE06-D3(BJ)": 1.19, "rev-vdW-DF2": 1.11, "RPBE": 1.17, "ωB97M-V": 1.29}, {"member": "AlMe₂Cl monomer", "note": "Its own record lists a doubt. Its largest rise ends at a product far above its lowest.", "r²SCAN+rVV10": 1.75, "CCSD(T) on a cluster": 1.69, "HSE06-D3(BJ)": 1.71, "rev-vdW-DF2": 1.61, "RPBE": 1.21, "ωB97M-V": 1.7}, {"member": "AlMe₃ monomer", "note": "Its own record lists a doubt.", "r²SCAN+rVV10": 0.66, "CCSD(T) on a cluster": 0.77, "HSE06-D3(BJ)": 0.62, "rev-vdW-DF2": 0.57, "RPBE": 0.35, "ωB97M-V": 0.71}], "agreement": {"margin": 0.03, "all methods but CCSD(T) on a cluster and RPBE": {"on_each_member's_sign": {"agree": 3, "disagree": 0}, "on_each_pair's_order": {"agree": 3, "disagree": 0}}, "all methods": {"on_each_member's_sign": {"agree": 3, "disagree": 0}, "on_each_pair's_order": {"agree": 3, "disagree": 0}}, "HSE06-D3(BJ) against r²SCAN+rVV10": {"on_each_member's_sign": {"agree": 3, "disagree": 0}, "on_each_pair's_order": {"agree": 3, "disagree": 0}, "mean_difference": 0.0, "mean_absolute_difference_as_percent_of_the_mean_size": 4.5, "mean_absolute_difference_in_changes_between_members_as_percent_of_their_mean_size": 11.0}, "rev-vdW-DF2 against r²SCAN+rVV10": {"on_each_member's_sign": {"agree": 3, "disagree": 0}, "on_each_pair's_order": {"agree": 3, "disagree": 0}, "mean_difference": -0.0767, "mean_absolute_difference_as_percent_of_the_mean_size": 6.5, "mean_absolute_difference_in_changes_between_members_as_percent_of_their_mean_size": 12.8}, "ωB97M-V against r²SCAN+rVV10": {"on_each_member's_sign": {"agree": 3, "disagree": 0}, "on_each_pair's_order": {"agree": 3, "disagree": 0}, "mean_difference": 0.06, "mean_absolute_difference_as_percent_of_the_mean_size": 8.0, "mean_absolute_difference_in_changes_between_members_as_percent_of_their_mean_size": 21.1}, "CCSD(T) on a cluster against r²SCAN+rVV10": {"on_each_member's_sign": {"agree": 3, "disagree": 0}, "on_each_pair's_order": {"agree": 3, "disagree": 0}, "mean_difference": 0.1, "mean_absolute_difference_as_percent_of_the_mean_size": 11.9, "mean_absolute_difference_in_changes_between_members_as_percent_of_their_mean_size": 28.4}, "RPBE against r²SCAN+rVV10": {"on_each_member's_sign": {"agree": 3, "disagree": 0}, "on_each_pair's_order": {"agree": 3, "disagree": 0}, "mean_difference": -0.263, "mean_absolute_difference_as_percent_of_the_mean_size": 25.9, "mean_absolute_difference_in_changes_between_members_as_percent_of_their_mean_size": 55.0}}}, {"quantity": "the saddle's energy from the gas, in eV", "methods_and_checks": ["Plane-wave PAW DFT on slabs in the DFT code, with no zero-point terms. A learned potential proposed the structures, r²SCAN+rVV10 converged them, and any other method is a single point on those. This sort of step missed our check against measurements. Against 4 measured apparent activation energies, of silanes with silica's OH and of water with Al–CH₃, with zero-point terms added, r²SCAN+rVV10 was off by 0.27 eV on average (31% of their mean size), and too low in 2. On the same structures the error was 0.26 eV (30%) in HSE06-D3(BJ), 0.28 eV (33%) in rev-vdW-DF2, 0.48 eV (56%) in RPBE. Of 5 differences over 0.3 eV between those cases, r²SCAN+rVV10 had the right sign in 3, and was off by 0.45 eV (55%) on average. One reference was measured in supercritical CO₂, and one is our slope through two measured rates. No barrier of a metal precursor, or on a nitride, was checked. As a rough test of energies, one molecule's ligand exchanges in r²SCAN+rVV10 released this share of a whole cycle's measured heat, which includes the film's condensation: 72% for Al₂O₃. RPBE has no dispersion term, so can put a state that dispersion binds, as it does a large adsorbed molecule, far too high. The methods' agreement is therefore also counted without it. A value “on a cluster” is a hybrid's on the slab, corrected to the named method on a cluster that is cut from it, and so isn't independent of that hybrid's."], "members": [{"member": "AlMe₂(OiPr) monomer", "r²SCAN+rVV10": -0.55, "CCSD(T) on a cluster": -0.13, "HSE06-D3(BJ)": -0.37, "rev-vdW-DF2": -0.39, "RPBE": 0.19, "ωB97M-V": -0.23}, {"member": "AlMe₂Cl monomer", "note": "Its own record lists a doubt. Its largest rise ends at a product far above its lowest.", "r²SCAN+rVV10": -0.77, "CCSD(T) on a cluster": -0.34, "HSE06-D3(BJ)": -0.62, "rev-vdW-DF2": -0.6, "RPBE": 0.0, "ωB97M-V": -0.44}, {"member": "AlMe₃ monomer", "note": "Its own record lists a doubt.", "r²SCAN+rVV10": -0.91, "CCSD(T) on a cluster": -0.52, "HSE06-D3(BJ)": -0.77, "rev-vdW-DF2": -0.82, "RPBE": -0.22, "ωB97M-V": -0.6}], "agreement": {"margin": 0.03, "all methods but CCSD(T) on a cluster and RPBE": {"on_each_member's_sign": {"agree": 3, "disagree": 0}, "on_each_pair's_order": {"agree": 3, "disagree": 0}}, "all methods": {"on_each_member's_sign": {"agree": 1, "disagree": 1, "too_close_to_tell": 1}, "on_each_pair's_order": {"agree": 3, "disagree": 0}}, "HSE06-D3(BJ) against r²SCAN+rVV10": {"on_each_member's_sign": {"agree": 3, "disagree": 0}, "on_each_pair's_order": {"agree": 3, "disagree": 0}, "mean_difference": 0.157, "mean_absolute_difference_as_percent_of_the_mean_size": 21.1, "mean_absolute_difference_in_changes_between_members_as_percent_of_their_mean_size": 11.1}, "rev-vdW-DF2 against r²SCAN+rVV10": {"on_each_member's_sign": {"agree": 3, "disagree": 0}, "on_each_pair's_order": {"agree": 3, "disagree": 0}, "mean_difference": 0.14, "mean_absolute_difference_as_percent_of_the_mean_size": 18.8, "mean_absolute_difference_in_changes_between_members_as_percent_of_their_mean_size": 22.2}, "ωB97M-V against r²SCAN+rVV10": {"on_each_member's_sign": {"agree": 3, "disagree": 0}, "on_each_pair's_order": {"agree": 3, "disagree": 0}, "mean_difference": 0.32, "mean_absolute_difference_as_percent_of_the_mean_size": 43.0, "mean_absolute_difference_in_changes_between_members_as_percent_of_their_mean_size": 5.6}, "CCSD(T) on a cluster against r²SCAN+rVV10": {"on_each_member's_sign": {"agree": 3, "disagree": 0}, "on_each_pair's_order": {"agree": 3, "disagree": 0}, "mean_difference": 0.413, "mean_absolute_difference_as_percent_of_the_mean_size": 55.6, "mean_absolute_difference_in_changes_between_members_as_percent_of_their_mean_size": 11.1}, "RPBE against r²SCAN+rVV10": {"on_each_member's_sign": {"agree": 1, "disagree": 1, "too_close_to_tell": 1}, "on_each_pair's_order": {"agree": 3, "disagree": 0}, "mean_difference": 0.733, "mean_absolute_difference_as_percent_of_the_mean_size": 98.7, "mean_absolute_difference_in_changes_between_members_as_percent_of_their_mean_size": 22.2}}}, {"quantity": "the adsorption energy, in eV", "methods_and_checks": ["Plane-wave PAW DFT on slabs in the DFT code, with no zero-point terms. A learned potential proposed the structures, r²SCAN+rVV10 converged them, and any other method is a single point on those. This sort of step missed our check against measurements. Against 4 measured apparent activation energies, of silanes with silica's OH and of water with Al–CH₃, with zero-point terms added, r²SCAN+rVV10 was off by 0.27 eV on average (31% of their mean size), and too low in 2. On the same structures the error was 0.26 eV (30%) in HSE06-D3(BJ), 0.28 eV (33%) in rev-vdW-DF2, 0.48 eV (56%) in RPBE. Of 5 differences over 0.3 eV between those cases, r²SCAN+rVV10 had the right sign in 3, and was off by 0.45 eV (55%) on average. One reference was measured in supercritical CO₂, and one is our slope through two measured rates. No barrier of a metal precursor, or on a nitride, was checked. As a rough test of energies, one molecule's ligand exchanges in r²SCAN+rVV10 released this share of a whole cycle's measured heat, which includes the film's condensation: 72% for Al₂O₃. RPBE has no dispersion term, so can put a state that dispersion binds, as it does a large adsorbed molecule, far too high. The methods' agreement is therefore also counted without it. A value “on a cluster” is a hybrid's on the slab, corrected to the named method on a cluster that is cut from it, and so isn't independent of that hybrid's."], "members": [{"member": "AlMe₂(OiPr) monomer", "note": "In its adsorbed state a bond of the surface's own has already changed.", "r²SCAN+rVV10": -1.66, "CCSD(T) on a cluster": -1.49, "HSE06-D3(BJ)": -1.56, "rev-vdW-DF2": -1.5, "RPBE": -0.98, "ωB97M-V": -1.51}, {"member": "AlMe₂Cl monomer", "note": "Its own record lists a doubt. In its adsorbed state a bond of the surface's own has already changed. Its largest rise ends at a product far above its lowest.", "r²SCAN+rVV10": -1.76, "CCSD(T) on a cluster": -1.58, "HSE06-D3(BJ)": -1.69, "rev-vdW-DF2": -1.6, "RPBE": -1.11, "ωB97M-V": -1.63}, {"member": "AlMe₃ monomer", "note": "Its own record lists a doubt. In its adsorbed state a bond of the surface's own has already changed.", "r²SCAN+rVV10": -1.53, "CCSD(T) on a cluster": -1.29, "HSE06-D3(BJ)": -1.38, "rev-vdW-DF2": -1.39, "RPBE": -0.57, "ωB97M-V": -1.31}], "agreement": {"margin": 0.03, "all methods but CCSD(T) on a cluster and RPBE": {"on_each_member's_sign": {"agree": 3, "disagree": 0}, "on_each_pair's_order": {"agree": 3, "disagree": 0}}, "all methods": {"on_each_member's_sign": {"agree": 3, "disagree": 0}, "on_each_pair's_order": {"agree": 3, "disagree": 0}}, "HSE06-D3(BJ) against r²SCAN+rVV10": {"on_each_member's_sign": {"agree": 3, "disagree": 0}, "on_each_pair's_order": {"agree": 3, "disagree": 0}, "mean_difference": 0.107, "mean_absolute_difference_as_percent_of_the_mean_size": 6.5, "mean_absolute_difference_in_changes_between_members_as_percent_of_their_mean_size": 34.8}, "rev-vdW-DF2 against r²SCAN+rVV10": {"on_each_member's_sign": {"agree": 3, "disagree": 0}, "on_each_pair's_order": {"agree": 3, "disagree": 0}, "mean_difference": 0.153, "mean_absolute_difference_as_percent_of_the_mean_size": 9.3, "mean_absolute_difference_in_changes_between_members_as_percent_of_their_mean_size": 8.7}, "ωB97M-V against r²SCAN+rVV10": {"on_each_member's_sign": {"agree": 3, "disagree": 0}, "on_each_pair's_order": {"agree": 3, "disagree": 0}, "mean_difference": 0.167, "mean_absolute_difference_as_percent_of_the_mean_size": 10.1, "mean_absolute_difference_in_changes_between_members_as_percent_of_their_mean_size": 39.1}, "CCSD(T) on a cluster against r²SCAN+rVV10": {"on_each_member's_sign": {"agree": 3, "disagree": 0}, "on_each_pair's_order": {"agree": 3, "disagree": 0}, "mean_difference": 0.197, "mean_absolute_difference_as_percent_of_the_mean_size": 11.9, "mean_absolute_difference_in_changes_between_members_as_percent_of_their_mean_size": 30.4}, "RPBE against r²SCAN+rVV10": {"on_each_member's_sign": {"agree": 3, "disagree": 0}, "on_each_pair's_order": {"agree": 3, "disagree": 0}, "mean_difference": 0.763, "mean_absolute_difference_as_percent_of_the_mean_size": 46.3, "mean_absolute_difference_in_changes_between_members_as_percent_of_their_mean_size": 134.8}}}, {"quantity": "the reaction energy, in eV", "methods_and_checks": ["Plane-wave PAW DFT on slabs in the DFT code, with no zero-point terms. A learned potential proposed the structures, r²SCAN+rVV10 converged them, and any other method is a single point on those. This sort of step missed our check against measurements. Against 4 measured apparent activation energies, of silanes with silica's OH and of water with Al–CH₃, with zero-point terms added, r²SCAN+rVV10 was off by 0.27 eV on average (31% of their mean size), and too low in 2. On the same structures the error was 0.26 eV (30%) in HSE06-D3(BJ), 0.28 eV (33%) in rev-vdW-DF2, 0.48 eV (56%) in RPBE. Of 5 differences over 0.3 eV between those cases, r²SCAN+rVV10 had the right sign in 3, and was off by 0.45 eV (55%) on average. One reference was measured in supercritical CO₂, and one is our slope through two measured rates. No barrier of a metal precursor, or on a nitride, was checked. As a rough test of energies, one molecule's ligand exchanges in r²SCAN+rVV10 released this share of a whole cycle's measured heat, which includes the film's condensation: 72% for Al₂O₃. RPBE has no dispersion term, so can put a state that dispersion binds, as it does a large adsorbed molecule, far too high. The methods' agreement is therefore also counted without it. A value “on a cluster” is a hybrid's on the slab, corrected to the named method on a cluster that is cut from it, and so isn't independent of that hybrid's."], "members": [{"member": "AlMe₂(OiPr) monomer", "r²SCAN+rVV10": -1.51, "HSE06-D3(BJ)": -1.39, "rev-vdW-DF2": -1.4, "RPBE": -1.38, "ωB97M-V": -1.45}, {"member": "AlMe₂Cl monomer", "note": "Its own record lists a doubt. Its largest rise ends at a product far above its lowest.", "r²SCAN+rVV10": -1.62, "HSE06-D3(BJ)": -1.51, "rev-vdW-DF2": -1.5, "RPBE": -1.5, "ωB97M-V": -1.55}, {"member": "AlMe₃ monomer", "note": "Its own record lists a doubt.", "r²SCAN+rVV10": -1.9, "HSE06-D3(BJ)": -1.78, "rev-vdW-DF2": -1.85, "RPBE": -1.82, "ωB97M-V": -1.82}], "agreement": {"margin": 0.03, "all methods but RPBE": {"on_each_member's_sign": {"agree": 3, "disagree": 0}, "on_each_pair's_order": {"agree": 3, "disagree": 0}}, "all methods": {"on_each_member's_sign": {"agree": 3, "disagree": 0}, "on_each_pair's_order": {"agree": 3, "disagree": 0}}, "HSE06-D3(BJ) against r²SCAN+rVV10": {"on_each_member's_sign": {"agree": 3, "disagree": 0}, "on_each_pair's_order": {"agree": 3, "disagree": 0}, "mean_difference": 0.117, "mean_absolute_difference_as_percent_of_the_mean_size": 7.0, "mean_absolute_difference_in_changes_between_members_as_percent_of_their_mean_size": 2.6}, "rev-vdW-DF2 against r²SCAN+rVV10": {"on_each_member's_sign": {"agree": 3, "disagree": 0}, "on_each_pair's_order": {"agree": 3, "disagree": 0}, "mean_difference": 0.0933, "mean_absolute_difference_as_percent_of_the_mean_size": 5.6, "mean_absolute_difference_in_changes_between_members_as_percent_of_their_mean_size": 17.9}, "ωB97M-V against r²SCAN+rVV10": {"on_each_member's_sign": {"agree": 3, "disagree": 0}, "on_each_pair's_order": {"agree": 3, "disagree": 0}, "mean_difference": 0.07, "mean_absolute_difference_as_percent_of_the_mean_size": 4.2, "mean_absolute_difference_in_changes_between_members_as_percent_of_their_mean_size": 5.1}, "RPBE against r²SCAN+rVV10": {"on_each_member's_sign": {"agree": 3, "disagree": 0}, "on_each_pair's_order": {"agree": 3, "disagree": 0}, "mean_difference": 0.11, "mean_absolute_difference_as_percent_of_the_mean_size": 6.6, "mean_absolute_difference_in_changes_between_members_as_percent_of_their_mean_size": 12.8}}}]}